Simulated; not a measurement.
{"formula": "Ga7AlSb8", "space_group": "F-43m", "property": "relaxed structure and formation energy", "method": {"name": "r²SCAN+rVV10", "program": "dft", "known_error": "On compounds with a large volume per atom in our tests, it missed measured formation enthalpies by 0.06 eV per atom and volumes by 1.7% on average. Its competing phases and elements may have used one too. Put on one zero, their energies agreed within 0.13 meV per atom in nine of ten, but about one magnetic run in fifty ended in another state."}, "notes": ["A learned potential took the relaxation's first steps, and DFT finished it. No distortion of lower symmetry was looked for, except any that an order of spins or orbitals brings, so the crystal may be unstable against one.", "The values with spin–orbit coupling rest on a further run, with no atom moved. All the others leave it out.", "The hull is built from a list of measured and predicted phases of these elements, in the same method. Most of those were relaxed by a learned potential and then loosely by DFT, which in a few left the potential's cell as it was.", "A label such as Ga1 counts that element's sites, in the structure's order.", "The formation energy is relative to α-Ga, fcc Al and rhombohedral Sb.", "Our list of phases has no other structure of this formula, so none was compared.", "Without spin–orbit coupling, a narrow gap in r²SCAN+rVV10 of a compound of Sb, Te, Hg or Tl can be too wide as well as too narrow.", "With spin–orbit coupling a gap in r²SCAN+rVV10 is usually too narrow, so it needn't be nearer the real one than the gap without."], "caution": "Some of these results are doubtful; see the notes after them.", "values": {"formation_energy_eV_per_atom": -0.209, "energy_above_hull_meV_per_atom": 1, "cohesive_energy_eV_per_atom": 3.17, "band_gap_eV": 0.58, "density_g_per_cm3": 5.42, "volume_Å3_per_atom": 28.53, "magnetic_order": "none", "formation_energy_with_spin_orbit_eV_per_atom": -0.208, "band_gap_with_spin_orbit_eV": 0.37, "dimensions_of_bonding": 3, "is_polar": false, "nearest_neighbours_Å": {"Ga–Sb": 2.64, "Al–Sb": 2.65}, "neighbours": {"Ga1": "4 Sb at 2.65 Å [tetrahedron]", "Ga2": "4 Sb (2 at 2.64 and 2 at 2.65 Å) [tetrahedron]", "Al": "4 Sb at 2.65 Å [tetrahedron]", "Sb1": "3 Ga at 2.64 Å and 1 Al at 2.65 Å", "Sb2": "4 Ga at 2.65 Å [tetrahedron]"}, "lowest_mixture_of_other_formulas": [{"formula": "GaSb", "space_group": "F-43m", "share_of_atoms": 0.875, "formation_energy_eV_per_atom": -0.206, "structure_is_from": "the Materials Project"}, {"formula": "AlSb", "space_group": "F-43m", "share_of_atoms": 0.125, "formation_energy_eV_per_atom": -0.238, "structure_is_from": "the Materials Project"}], "energy_above_that_mixture_meV_per_atom": 1}, "structure": {"cell": {"a": 12.222}, "sites": [["Ga", "4a", 0, 0, 0], ["Ga", "24g", 0.0002, 0.25, 0.25], ["Al", "4b", 0.5, 0.5, 0.5], ["Sb", "16e", 0.3746, 0.3746, 0.3746], ["Sb", "16e", 0.875, 0.875, 0.875]], "relaxed_in": "r²SCAN+rVV10", "before_relaxation": {"source": "an ordered model of a disordered alloy, made by putting other elements into a structure from the Materials Project or the Crystallography Open Database and relaxing it with the learned potential PET-OMat", "space_group": "F-43m", "cell": {"a": 12.438}, "sites": [["Ga", "4a", 0, 0, 0], ["Ga", "24g", 0.0002, 0.25, 0.25], ["Al", "4b", 0.5, 0.5, 0.5], ["Sb", "16e", 0.3749, 0.3749, 0.3749], ["Sb", "16e", 0.875, 0.875, 0.875]]}}, "notes_on_the_results": {"notes": ["No moments survive from a start with parallel spins.", "Whether the band gap is direct is left open, since the calculated cell is nearly 8 copies of a smaller one, whose bands it folds together."]}, "run_times": {"relaxation_and_ground_state": ["The learned potential PET-MAD, first guess at the structure, which DFT may not use (16 atoms): 11 s on 4 vCPUs (Intel Xeon).", "r²SCAN+rVV10 single point, 3 runs (16 atoms): from 11 s (3×3×3 k-mesh) to 19 s (5×5×5 k-mesh) on 4 vCPUs (AMD EPYC), summing to 44 s.", "r²SCAN+rVV10 relaxation (16 atoms, 4×4×4 k-mesh, 4 steps): 11 s on 16 vCPUs (AMD EPYC).", "r²SCAN+rVV10 single point with band energies (16 atoms, 4×4×4 k-mesh, bands at 32 k-points): 17 s on 16 vCPUs (AMD EPYC).", "r²SCAN+rVV10 single point with band energies, 2 runs (16 atoms, 4×4×4 k-mesh): 21 s (bands at 9 k-points) and 24 s (bands at 11 k-points) on 4 vCPUs (AMD EPYC).", "r²SCAN+rVV10+SOC single point with band energies, 2 runs (16 atoms, 3×3×3 k-mesh): 13 s (with a search for the band edges over many further k-points) and 24 s (bands at 8 k-points) on 16 vCPUs (AMD EPYC).", "Together these used 24 vCPU-minutes."]}}